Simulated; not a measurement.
{"formula": "Zr6SnN", "space_group": "R-3", "property": "orbital make-up of the electronic states", "method": {"name": "r²SCAN, with Löwdin's projections of the states", "program": "our DFT code", "known_error": "In our tests on 61 crystals, our DFT code and VASP agreed within 0.05 eV on a centre and 1 point on a share nine times in ten, but another choice of orbitals often changes a share by 10 to 60% of itself, and typically moves a centre by 0.1 eV, or by 0.3 for an early metal's d and 0.7 for a metal's p."}, "notes": ["Our DFT code projects the states on free atoms' orbitals, made orthogonal by Löwdin's method, and our own script averages over energy, so counts and shares are approximate.", "A shell's centre is the mean energy of the middle 80% of its filled states, over all its element's atoms, and its marks are the means around their 10% and 90% points. Its count includes its share of the bonds, so a formally empty shell has one too.", "What a shell has below the lowest energy that is counted, as in the 2s bands of N, O and F, is left out, so its count can be short.", "Energies are from the Fermi level, and states are counted down to −12 eV, or −17 for Sn 5s. A shell may have gaps between its marks, so its centre is a mean and needn't be a level. Weight in a distant band can pull a mark far out, and the centre too.", "Densities of states are of both spins, and are converged to about 5%, except beside narrow peaks and in dips. Those at the Fermi level are averaged over about 0.1 eV, so beside a steep edge they take in its tail.", "The rest of the states lies in shells that aren't named, such as most elements' outer s, or in no orbital, as between the atoms. Most metals' empty p shells aren't projected on, so their neighbours' counts and shares take in part of that weight.", "These states are calculated without spin–orbit coupling, which would split Sn 5p."], "values": {"filled_shells": {"Zr 4d": {"electrons_per_atom": 3.0, "centre_eV": -1.59, "lower_mark_eV": -4.5, "upper_mark_eV": -0.3}, "Sn 5s": {"electrons_per_atom": 1.3, "centre_eV": -8.07, "lower_mark_eV": -8.3, "upper_mark_eV": -6.3}, "Sn 5p": {"electrons_per_atom": 3.1, "centre_eV": -2.76, "lower_mark_eV": -4.1, "upper_mark_eV": -1.2}, "N 2p": {"electrons_per_atom": 4.1, "centre_eV": -5.1, "lower_mark_eV": -5.5, "upper_mark_eV": -2.9}}, "states_at_the_fermi_level_per_eV_per_atom": 0.51, "mean_states_per_eV_per_atom_in_ranges_from_the_fermi_level": {"−1.5 to 0 eV": 0.92, "−0.3 to 0 eV": 0.77, "0 to 0.3 eV": 0.55, "0 to 1.5 eV": 0.76}, "shares_at_the_fermi_level_percent": {"Zr 4d": 88, "Sn 5p": 2, "N 2p": 1, "the rest": 9}, "states_at_the_fermi_level_per_eV_per_atom_of_its_element": {"Zr 4d": 0.6, "Sn 5s": 0.004, "Sn 5p": 0.069, "N 2p": 0.057}}, "structure": {"cell": {"a": 8.636, "c": 7.64}, "sites": [["Zr", "18f", 0.0873, 0.2521, 0.655], ["Sn", "3a", 0, 0, 0], ["N", "3b", 0, 0, 0.5]], "relaxed_in": "r²SCAN", "starting_structure": "a calculated one from the Alexandria database"}, "ground_state": {"method": "r²SCAN", "program": "our DFT code", "energy_above_hull_meV_per_atom": 51, "magnetic_order": "none"}, "notes_on_the_results": {"notes": ["Within 1.5 eV of the Fermi level the density of states, per eV and atom and averaged over about 0.1 eV, is highest (1.11) at −1.30 eV. It stays above half of that from −2.18 to −0.03 eV, which reaches beyond those 1.5 eV. Within 1.5 eV of the Fermi level it is lowest (0.49) at +0.10 eV."]}, "run_times": {"this_property": ["Our DFT code, r²SCAN single point with density of states (8 atoms, 7×7×7 k-mesh, 12×12×12 k-mesh for the density of states): 18 s on 16 vCPUs (AMD EPYC)."]}}